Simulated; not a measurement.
{"formula": "SrCu4Sn2", "space_group": "I4/mcm", "property": "Seebeck coefficient against doping and temperature", "of": {"carriers": "electrons"}, "method": {"name": "Boltzmann equation at a constant relaxation time, on HSE06's bands with spin–orbit coupling, as our own script fitted them to its levels and r²SCAN's", "program": "The DFT code and BoltzTraP2 26.3.1", "known_error": "In our tests on five undoped semimetals at 300 K, it had the wrong sign in two, and missed the measured coefficients by 8 to 79 μV/K, while it gave another, Fe₂VAl, a false gap of about 1 eV. In later tests with the DFT code on ScAs and WSi₂, whose bands overlap by over 1 eV, it had the right signs, and missed their small coefficients by up to 7 μV/K. Our only test on a doped crystal whose bands overlap by over 0.1 eV in r²SCAN was Cu₃SbSe₄, which is really a semiconductor, and there it missed measured coefficients by up to 370 μV/K."}, "notes": ["Each mass is that of one parabolic band with as many electrons and the same conductivity or Seebeck coefficient. Those are of the electrons alone, and count the undoped crystal's own among them.", "The values without an axis are for grains of all orientations side by side.", "While one sign of carrier conducts, the coefficient depends on how the relaxation time changes with energy, and not on its length. The second set of values has scattering in proportion to the density of states, which in doped crystals missed measurements by more, nearly always falling short, and sometimes had the wrong sign. Among undoped semimetals it had the measured sign in CoSi, NbP, NbAs, TaAs and ScAs, but on r²SCAN's bands not in Fe₂VAl.", "Doping only moves the Fermi level in the static crystal's bands, which is crude at 10²¹ per cm³. Phonon drag and polarons are left out, and whether the crystal can be so doped or so heated isn't calculated."], "caution": "Some of these results are doubtful; see the notes after them.", "structure": {"cell": {"a": 8.182, "c": 7.737}, "sites": [["Sr", "4a", 0, 0, 0.25], ["Cu", "16l", 0.1334, 0.6334, 0.1605], ["Sn", "8h", 0.3372, 0.8372, 0]], "relaxed_in": "r²SCAN", "starting_structure": "a calculated one from the Materials Project"}, "values": {"seebeck_coefficient_microvolt_per_K": null}, "ground_state": {"method": "r²SCAN", "program": "dft", "energy_above_hull_meV_per_atom": 34, "magnetic_order": "none"}, "notes_on_the_results": {"notes": ["The interpolation misses further points by about 16 meV, which is more than our check allows. So the figures are only a guide, and aren't counted as this crystal's values.", "The bands are r²SCAN's, corrected by a fit to HSE06's own levels at 60 k-points. Near the edges the fit misses a point that is left out of it by about 28 meV, on average.", "The bands have an overlap of 1.76 eV, against an overlap of 1.50 eV in r²SCAN with spin–orbit coupling. A narrow gap or an overlap can change much with the method, and these results with it.", "Within 0.3 eV of their bottom, the conduction bands have minima at a point near k = (0.39, 0.32, 0.32) (16 valleys) and at the zone-boundary point k = (0.5, 0.5, 0) (2 valleys, 0.29 eV higher). Here k is in the reciprocal axes of the conventional cell. Near the valence band's top the fit misses one of HSE06's own levels by 35 meV. Valleys with a barrier of under 15 meV between them count as one.", "BoltzTraP2 interpolated the bands from 683 k-points that symmetry leaves distinct, and misses further points in and around the overlap by about 16 meV.", "If the real crystal has a gap, even HSE06 may leave it too narrow or closed, since the structure was relaxed without one, which can move the bonds that set it.", "The undoped crystal's own electrons and holes change the coefficient by 10 μV/K or more up to 10²¹ per cm³ at 300 K, up to 10²¹ at 600 K and up to 10²¹ at 900 K, and the second set's often at heavier doping and lower temperature too. Those values, of which some even have their sign reversed, hang on the overlap, and on giving electrons and holes the same relaxation time.", "The undoped values hang on the overlap, and the coefficient above all on the assumption that electrons and holes have the same relaxation time.", "The highest power factor is sought among the dopings of 10¹⁷ to 10²¹ per cm³ that give the coefficient the carriers' own sign, and leave the Fermi level within 0.5 eV of the overlap. At 300, 600 and 900 K it is still rising at one of those limits. At 300, 600 and 900 K its coefficient is under 100 μV/K in size, so the carriers' own conduction of heat would leave a poor thermoelectric."]}, "run_times": {"this_property": ["r²SCAN+SOC single point with band energies, 16 runs (14 atoms, 192 k-points): from 25 s (bands at 6 k-points) to 68 s (bands at 65 k-points) on 16 vCPUs (AMD EPYC), summing to 14 min.", "Gaussian-process model of a hybrid's correction to the bands, 5 runs: 1 to 2 s each on 4 vCPUs (AMD EPYC), summing to 9 s.", "HSE06+SOC single point with band energies, 9 runs (14 atoms, 3×3×3 k-mesh, bands at 6 k-points, light settings): 77 to 87 s each on 32 vCPUs (AMD EPYC), summing to 12 min.", "BoltzTraP2, band interpolation and Boltzmann transport (14 atoms, 13 bands, 683 irreducible k-points): 18 s on 4 vCPUs (AMD EPYC).", "BoltzTraP2, band interpolation and search for valleys (14 atoms, 13 bands, 683 irreducible k-points): 12 s on 4 vCPUs (AMD EPYC).", "Together these used 10 vCPU-hours."]}}